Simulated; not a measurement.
{"film": "amorphous In–Hf–Zn oxide (In:Hf:Zn = 3:1:2)", "defect": "one added H", "series": "Added H atoms in amorphous In–Hf–Zn oxide (In:Hf:Zn = 3:1:2), from site to site", "method": "Plane-wave PAW DFT in our DFT code, at the one k-point (¼, ¼, ¼) and at the film's own fixed lattice. r²SCAN found the structures, with the middle of a smooth cutoff at 330 eV in the searches and then at 540 eV. HSE06, DD-PBE0 and HISS are single points at those structures, at 510 eV. DD-PBE0 has 1/ε∞ = 0.251 of exact exchange, by the film's calculated ε∞, and HISS is a double range-separated hybrid. An even number of electrons was relaxed without spin, and then tested for a lower magnetic state in r²SCAN, but in the hybrids only at saddles with a narrow gap. \"HSE06, relaxed\" is no single point, but has each structure converged again in HSE06. At each charge DFT relaxed starting structures about the site, and for a full shell that stayed there a learned potential proposed more. The lowest form at the site was taken, which needn't be the lowest in the cell. Where hops were searched, it then settled, step by step, into any lower minimum that it reaches with its electrons kept, either over less than 0.2 eV or, if that minimum is no hop away, by a way no higher than its lowest hop. Values are for the settled form unless they say otherwise. H was searched throughout one sphere, of radius 3.5 Å about an O, so its forms lie at different places. At +1 it's a hydroxyl. At −1 it was searched as H⁻ on metal, and separately as a hydroxyl beside two electrons that metals trap within 4.2 Å of the H, and a level takes the lower of those in each method unless it says otherwise. That second search mostly began by drawing two metals together as the O between them made way, or by making room for a lone pair on any Sn, Sb or Ge. It had no learned potential, hops or settling, so how fast its form arises is unknown, and charge 0 wasn't started from it. A hop moves an O or H by over 1.5 Å to another site, or changes what an H is bonded to. It keeps any trapped electrons at every minimum and saddle on its way, and in r²SCAN has a barrier back of at least 0.15 eV. Its barrier is r²SCAN's highest saddle over the start, with no zero-point energy or correction for images. Where it has several, those within 0.1 eV of that one were tested too, and some lower ones, as where its prefactor is large. Its rate adds the waiting time over any of them that lengthens the wait by a quarter or more in some method. An untested one may still be the slowest. A rate is along that one way, and counts no time in any minimum but the start. A hop's end may fall further. A single hop may be undone, so these aren't the activation energies of diffusion. Climbing-image nudged elastic bands (NEBs) ran towards the likeliest neighbouring minima. A saddle was sought at each hump, and any that converged was relaxed down both sides, until saddles, or NEBs with no hump, joined the two ends, or a few rounds had run. The lowest hops found are given, with each sort of end in turn. Rates are from harmonic transition-state theory with quantum modes and no thermal expansion, times Skodje and Truhlar's tunnelling factor for a parabolic barrier. A prefactor is one saddle's rate divided by exp(−barrier/kT), so it includes the zero-point energy, which the barrier leaves out. Every method's rate has r²SCAN's prefactor, in which any other mode within 15 cm⁻¹ of zero counts as 15. The modes are the whole cell's, at the lower cutoff. Structures and charges are r²SCAN's. A metal counts as bonded to O and to H within 2.65 and 2.45 Å for In, 2.75 and 2.45 Å for Hf and 2.5 and 2.25 Å for Zn. A bond to O is broken or made if it passes that by 0.15 Å on both sides. Coordinates are in Å from the O, the vacant site, the H or the middle of two H.", "film's_making": "The film is modelled by 6 cubic and periodic cells of 145 atoms, with no surface and no hydrogen of their own. They're fully oxidised (In at +3, Hf at +4, Zn at +2), so no cation dopes them, and they have no carriers. A learned potential cooled each from a melt, at 30 K/ps from 1,900 to 700 K, at no pressure. Its cations began mixed at random, and cells so small can't show whether they would separate. 1 more of this film's cells was dropped for beginning to crystallise. r²SCAN relaxed the cells to zero pressure, though a cube keeps a shear stress, mostly of 1 to 2 GPa, and aged them: it put a vacancy (neutral, and +2) or a proton at each O, or a hydride beside each metal atom, relaxed, undid that and relaxed again, and kept forms that were over 0.04 eV lower with no O–O or metal–metal bond. A wider search can still find lower ones. A sputtered or ALD film isn't made so, and its structure may differ.", "known_errors": "A random sample of defects was repeated, across some tens of amorphous oxides of In or Sn with various other cations. At the same structures, 55 r²SCAN barriers differed in VASP by 0.04 eV (root mean square; 5% of their mean). Against the RPA at the same structures, 227 barriers differed by 14% of their mean in r²SCAN, 8% in HSE06, 7% in DD-PBE0 and 18% in HISS (root mean squares). On average r²SCAN's were 7% lower, and HISS's 7% higher. The following tests are of the same methods in amorphous In–Ga–Zn oxides, and not in this film. At 34 sites r²SCAN's search was repeated with twice the effort and another seed. Of their 50 lowest barriers, 37 stayed within 0.05 eV. The rest moved by a median of 24%, and three several-fold, mostly as the defect began in another form. At the full cutoff and with opposite finite differences, 12 hops' r²SCAN prefactors moved by 0.08 of a decade (root mean square; 20%), but the harmonic approximation itself wasn't tested. Converged again in cells eight times as large, in r²SCAN at the lower cutoff, 61 barriers moved by 0.10 eV (root mean square; 12% of their mean), and most where the defect rearranges the film widely. Nine more had saddles whose filled level lay over r²SCAN's conduction edge or within 0.3 eV of it, and at least four of those ionised. Even with their electrons kept at the defect, the nine fell by 25% on average (17% in HSE06 at those structures), and two by over 75%. ", "lab_check": "Nothing that this method gives for defects in this film has been checked against measurements. Against six measured amorphous oxides with Sn or Mg, HSE06's gaps were on average 31% too narrow, and HISS's and DD-PBE0's 12 and 15% off (root mean squares). What follows is of the same method in oxides of In, Ga and Zn alone. We found no measurement of single hops in a film, or of H⁻'s, so only H⁺'s long-range diffusion was tested. For H⁺ in crystalline In₂O₃, HSE06's diffusivity at 450 °C was 6 times the measured one, within our bar of 30 times, but its activation energy was 44% (0.21 eV) too high, which misses our bar of 25%. In amorphous InGaZnO₄, HSE06's diffusivity (a geometric mean of eight cells) was off from four measured ones by a factor of 12 (from the logarithms' root mean square), within the bar of 30, being about 12 times too low at 100 °C and 19 times too high at 400. Its activation energy was 54% (0.44 eV) over the slope through those four, which misses the bar of 25%, and the other methods' were 46 to 68% over. The search was widened after the first comparison, in which HSE06 had a factor of 14 and 61%. The four are from one study, by way of a later paper's figure, of films rich in H whose ratio we took to be 1:1:1, and don't lie on one line: deuterium's slope up to 200 °C is 0.89 eV, and H's from 300 °C is 1.29. In crystalline ZnO, where we set no bar as measured slopes disagree, HSE06's diffusivity at 300 °C was about 85 times two measured ones, which traps may lower. Models of films' anneals and transistors' drift that were built on like calculations have missed their tests against measurements.", "cell": {"atoms": "In30 Hf10 Zn20 O85", "side_Å": 12.23, "film's_density_g/cm³": 7.16}, "site": "cell 6, site 97, an O that was chosen at random, apart from its cell's others", "charges": [{"charge": "+1", "start": {"hydrogen_is": "a hydroxyl", "hydrogen": [{"nearest_O_Å": 1.007, "next_O_Å": 1.62, "between_those_O_Å": 2.61, "nearest_O's_metals": "In at 2.11 Å (6 O), In at 2.22 Å (6 O), In at 2.37 Å (6 O)", "Bader_charge_e": 0.62}]}, "search": "54 relaxations at neighbouring places, 71 NEBs and 87 saddles", "hops": [{"hop": "the proton moves to another O", "saddles_on_the_way": 2, "H_moves_Å": [1.84], "film's_change": {"furthest_move": "O by 0.92 Å", "move_over_0.5_Å": "3 O", "bonds_broken": "2 In–O", "bonds_made": "2 In–O, 2 Hf–O and 1 Zn–O"}, "saddle": {"its_unstable_mode_moves_most": "H", "hydrogen": [{"nearest_O_Å": 1.213, "next_O_Å": 1.31, "between_those_O_Å": 2.51, "nearest_O's_metals": "Zn at 2.09 Å (5 O), In at 2.16 Å (5 O), In at 2.17 Å (6 O)", "Bader_charge_e": 0.61}], "atoms_within_3.5_Å_of_the_moving_H_xyz": "H 0.00 0.00 0.00; O 0.96 0.59 -0.45; O -1.05 -0.50 0.60; Zn -0.31 2.25 -0.62; O -0.53 1.94 1.37; In -0.33 -0.01 2.55; O -0.39 -1.11 -2.46; Zn 0.23 -2.52 -1.27; In 1.19 0.31 -2.59; O 1.89 0.02 2.28; In 2.73 1.13 0.66; O -2.41 1.68 -0.91; O 1.71 -2.68 0.02; In -2.60 1.52 1.13; O -0.32 1.76 -2.69; Zn 2.00 -1.89 1.72; In -2.93 -1.47 0.18; In -1.99 0.43 -2.69; O 0.19 -2.17 2.69", "imaginary_wavenumber_cm⁻¹": 1186}, "end": {"hydrogen_is": "a hydroxyl", "hydrogen": [{"nearest_O_Å": 0.968, "next_O_Å": 2.5, "between_those_O_Å": 2.88, "nearest_O's_metals": "In at 2.20 Å (6 O), Zn at 2.21 Å (5 O), In at 2.22 Å (6 O)", "Bader_charge_e": 0.57}]}, "end_over_the_start_eV": {"r²SCAN": 0.17, "HSE06": 0.17, "DD-PBE0": 0.17, "HISS": 0.17, "HSE06, relaxed": 0.18}, "barrier_eV": {"r²SCAN": 0.63, "HSE06": 0.67, "DD-PBE0": 0.67, "HISS": 0.76, "HSE06, relaxed": 0.69}, "barrier's_range_across_methods": {"eV": 0.13, "percent_of_their_mean": 19}, "zero-point_change_eV": -0.12, "rates": {"100 °C": {"prefactor_THz": 91.0, "log10_of_the_rate_per_second": {"r²SCAN": 5.4, "HSE06": 4.9, "DD-PBE0": 4.9, "HISS": 3.7, "HSE06, relaxed": 4.6}, "range_in_decades": 1.7, "H's_rate_over_D's": 6.0}, "250 °C": {"prefactor_THz": 20.0, "log10_of_the_rate_per_second": {"r²SCAN": 7.2, "HSE06": 6.8, "DD-PBE0": 6.8, "HISS": 6.0, "HSE06, relaxed": 6.7}, "range_in_decades": 1.2, "H's_rate_over_D's": 3.1}, "400 °C": {"prefactor_THz": 10.0, "log10_of_the_rate_per_second": {"r²SCAN": 8.3, "HSE06": 8.0, "DD-PBE0": 8.0, "HISS": 7.3, "HSE06, relaxed": 7.8}, "range_in_decades": 1.0, "H's_rate_over_D's": 2.4}}}, {"hop": "the proton moves to another O", "saddles_on_the_way": 2, "H_moves_Å": [2.14], "film's_change": {"furthest_move": "Zn by 1.02 Å", "move_over_0.5_Å": "1 Zn and 3 O", "bonds_broken": "1 In–O and 1 Zn–O", "bonds_made": "1 In–O, 1 Hf–O and 2 Zn–O"}, "saddle": {"its_unstable_mode_moves_most": "H", "hydrogen": [{"nearest_O_Å": 1.136, "next_O_Å": 1.3, "between_those_O_Å": 2.4, "nearest_O's_metals": "Zn at 1.93 Å (4 O), Zn at 2.03 Å (4 O), In at 2.17 Å (5 O), In at 2.65 Å (6 O)", "Bader_charge_e": 0.61}], "atoms_within_3.5_Å_of_the_moving_H_xyz": "H 0.00 0.00 0.00; O 0.04 1.09 0.33; O -0.40 -1.24 -0.02; In 0.24 -0.92 2.04; In -2.12 0.92 0.36; Zn 0.65 1.67 -1.53; O 2.00 0.27 -1.41; O -2.04 0.90 -1.66; Zn 0.62 -2.46 -1.30; O -1.60 0.01 2.35; Zn 0.72 2.30 1.66; O 2.44 -0.62 1.55; In -2.40 -2.17 -0.43", "imaginary_wavenumber_cm⁻¹": 582}, "end": {"hydrogen_is": "a hydroxyl", "hydrogen": [{"nearest_O_Å": 1.004, "next_O_Å": 1.6, "between_those_O_Å": 2.58, "nearest_O's_metals": "Zn at 1.90 Å (4 O), In at 2.24 Å (6 O), In at 2.26 Å (6 O)", "Bader_charge_e": 0.62}]}, "end_over_the_start_eV": {"r²SCAN": 0.61, "HSE06": 0.57, "DD-PBE0": 0.58, "HISS": 0.55, "HSE06, relaxed": 0.59}, "barrier_eV": {"r²SCAN": 0.9, "HSE06": 0.89, "DD-PBE0": 0.89, "HISS": 0.92, "HSE06, relaxed": 0.9}, "barrier's_range_across_methods": {"eV": 0.03, "percent_of_their_mean": 4}, "zero-point_change_eV": -0.08, "rates": {"100 °C": {"prefactor_THz": 26.0, "log10_of_the_rate_per_second": {"r²SCAN": 1.2, "HSE06": 1.4, "DD-PBE0": 1.3, "HISS": 0.9, "HSE06, relaxed": 1.3}, "range_in_decades": 0.4, "H's_rate_over_D's": 2.9}, "250 °C": {"prefactor_THz": 12.0, "log10_of_the_rate_per_second": {"r²SCAN": 4.4, "HSE06": 4.5, "DD-PBE0": 4.5, "HISS": 4.2, "HSE06, relaxed": 4.4}, "range_in_decades": 0.3, "H's_rate_over_D's": 2.2}, "400 °C": {"prefactor_THz": 7.7, "log10_of_the_rate_per_second": {"r²SCAN": 6.1, "HSE06": 6.2, "DD-PBE0": 6.2, "HISS": 6.0, "HSE06, relaxed": 6.2}, "range_in_decades": 0.2, "H's_rate_over_D's": 1.8}}}, {"hop": "the proton moves to another O", "saddles_on_the_way": 4, "at_the_highest": "H turns on its O", "H_moves_Å": [3.26], "film's_change": {"furthest_move": "Zn by 1.30 Å", "move_over_0.5_Å": "2 Zn, 9 O and 1 In", "bonds_broken": "4 In–O and 2 Zn–O", "bonds_made": "5 In–O, 2 Hf–O and 3 Zn–O"}, "saddle": {"its_unstable_mode_moves_most": "H", "hydrogen": [{"nearest_O_Å": 0.965, "next_O_Å": 2.47, "between_those_O_Å": 3.12, "nearest_O's_metals": "In at 2.06 Å (6 O), In at 2.19 Å (5 O)", "Bader_charge_e": 0.52}], "atoms_within_3.5_Å_of_the_moving_H_xyz": "H 0.00 0.00 0.00; O -0.70 0.61 0.27; In 0.29 -0.90 -2.09; In -0.34 0.34 2.28; O 1.78 0.53 -1.63; O 0.97 -1.67 1.59; O -0.73 -2.30 -0.92; Zn 2.29 1.12 0.42; In -0.49 2.40 -0.97; O -1.14 0.82 -2.34; O 1.76 0.72 2.30; O 1.36 2.75 -0.02; In -0.83 -2.70 1.24; O -1.95 -1.03 2.36; O 1.92 -2.31 -1.50", "imaginary_wavenumber_cm⁻¹": 209}, "end": {"hydrogen_is": "a hydroxyl", "hydrogen": [{"nearest_O_Å": 0.987, "next_O_Å": 1.71, "between_those_O_Å": 2.66, "nearest_O's_metals": "In at 2.07 Å (6 O), In at 2.18 Å (5 O)", "Bader_charge_e": 0.61}]}, "end_over_the_start_eV": {"r²SCAN": 0.46, "HSE06": 0.57, "DD-PBE0": 0.56, "HISS": 0.77, "HSE06, relaxed": 0.58}, "barrier_eV": {"r²SCAN": 1.15, "HSE06": 1.17, "DD-PBE0": 1.17, "HISS": 1.29, "HSE06, relaxed": 1.18}, "barrier's_range_across_methods": {"eV": 0.15, "percent_of_their_mean": 12}, "zero-point_change_eV": -0.03, "other_saddles_that_slow_it": [{"over_r²SCAN's_highest_eV": {"r²SCAN": -0.07, "HSE06": -0.04, "DD-PBE0": -0.04, "HISS": -0.05}, "imaginary_wavenumber_cm⁻¹": 99, "zero-point_change_eV": -0.02, "prefactor_THz": {"100 °C": 4.1, "250 °C": 4.3, "400 °C": 4.6}}], "rates": {"100 °C": {"prefactor_THz": 10.0, "log10_of_the_rate_per_second": {"r²SCAN": -2.6, "HSE06": -3.1, "DD-PBE0": -3.1, "HISS": -4.6, "HSE06, relaxed": -3.2}, "range_in_decades": 2.0, "H's_rate_over_D's": 1.0}, "250 °C": {"prefactor_THz": 10.0, "log10_of_the_rate_per_second": {"r²SCAN": 1.8, "HSE06": 1.4, "DD-PBE0": 1.4, "HISS": 0.3, "HSE06, relaxed": 1.3}, "range_in_decades": 1.5, "H's_rate_over_D's": 1.0}, "400 °C": {"prefactor_THz": 11.0, "log10_of_the_rate_per_second": {"r²SCAN": 4.2, "HSE06": 3.9, "DD-PBE0": 3.9, "HISS": 3.1, "HSE06, relaxed": 3.8}, "range_in_decades": 1.1, "H's_rate_over_D's": 1.0}}, "notes": ["Its rates, and H's over D's (in r²SCAN), count the other saddle given too, while the barrier and the prefactor beside them are those of r²SCAN's highest alone. A height over it is from single points at both saddles, as the search left them, with spin tested only at a narrow gap. Relaxed HSE06 takes HSE06's."]}], "notes": ["It also shifts to and from a neighbouring place, over less than 0.2 eV and with too low a barrier back to count as a hop."]}, {"charge": "−1", "start": {"hydrogen_is": "H on metal", "hydrogen": [{"nearest_O_Å": 2.437, "its_metals": "In at 1.87 Å (5 O), In at 2.07 Å (5 O)", "Bader_charge_e": -0.47}]}, "search": "22 relaxations at neighbouring places, 19 NEBs and 26 saddles", "hops": [{"hop": "from H on metal to a hydroxyl", "saddles_on_the_way": 1, "H_moves_Å": [0.96], "film's_change": {"furthest_move": "O by 0.60 Å", "move_over_0.5_Å": "1 O", "bonds_broken": "1 In–O"}, "saddle": {"its_unstable_mode_moves_most": "H", "hydrogen": [{"nearest_O_Å": 1.354, "next_O_Å": 2.54, "between_those_O_Å": 2.96, "nearest_O's_metals": "Zn at 1.99 Å (4 O), In at 2.09 Å (5 O), In at 2.19 Å (6 O)", "its_metals": "In at 2.02 Å (5 O), In at 2.31 Å (5 O)", "Bader_charge_e": -0.04}], "atoms_within_3.5_Å_of_the_moving_H_xyz": "H 0.00 0.00 0.00; O 0.10 -0.19 1.34; In -0.22 1.51 -1.32; In 0.22 -1.69 -1.56; In -1.65 -1.50 1.19; O 2.06 -1.39 -0.54; In 0.34 1.85 1.72; Zn 1.47 -1.64 1.36; O -1.18 2.63 0.42; O -1.77 -2.11 -0.96; O 0.79 0.16 -2.93; O -2.40 1.05 -1.67; O -0.02 -2.89 1.29; O 1.79 2.31 -1.44; O -3.13 0.01 1.03; O 2.59 1.52 1.37; Zn -2.92 1.79 0.16", "imaginary_wavenumber_cm⁻¹": 1280}, "end": {"hydrogen_is": "a hydroxyl", "hydrogen": [{"nearest_O_Å": 0.995, "next_O_Å": 2.31, "between_those_O_Å": 2.87, "nearest_O's_metals": "Zn at 2.11 Å (5 O), In at 2.14 Å (5 O), In at 2.28 Å (6 O)", "Bader_charge_e": 0.46}], "trapped_electrons": {"of_the_highest_filled_level": "In with 5 O has 11% (and gains 0.41 e), In with 5 O has 11% (and gains 0.43 e)", "closest_of_those_metals": "In–In at 3.18 Å, against 3.47 in the perfect film"}}, "end_over_the_start_eV": {"r²SCAN": 0.6, "HSE06": 0.49, "DD-PBE0": 0.52, "HISS": 0.69, "HSE06, relaxed": 0.46}, "barrier_eV": {"r²SCAN": 0.96, "HSE06": 0.95, "DD-PBE0": 0.97, "HISS": 1.14, "HSE06, relaxed": 0.95}, "barrier's_range_across_methods": {"eV": 0.19, "percent_of_their_mean": 19}, "zero-point_change_eV": -0.07, "rates": {"100 °C": {"prefactor_THz": 250.0, "log10_of_the_rate_per_second": {"HSE06": 1.6, "DD-PBE0": 1.3, "HISS": -0.9, "HSE06, relaxed": 1.6}, "range_in_decades": 2.6, "H's_rate_over_D's": 3.7}, "250 °C": {"prefactor_THz": 89.0, "log10_of_the_rate_per_second": {"HSE06": 4.8, "DD-PBE0": 4.6, "HISS": 3.0, "HSE06, relaxed": 4.8}, "range_in_decades": 1.8, "H's_rate_over_D's": 2.2}, "400 °C": {"prefactor_THz": 60.0, "log10_of_the_rate_per_second": {"HSE06": 6.7, "DD-PBE0": 6.5, "HISS": 5.3, "HSE06, relaxed": 6.7}, "range_in_decades": 1.4, "H's_rate_over_D's": 1.8}}, "notes": ["At the saddle, in r²SCAN, the highest filled level lies over the conduction edge or within 0.3 eV of it, so in a larger cell the band may take its electrons.", "At the end, in r²SCAN and HSE06, the highest filled level lies over the conduction edge or within 0.3 eV of it, so in a larger cell the band may take its electrons."]}, {"hop": "H moves among the metals", "saddles_on_the_way": 1, "H_moves_Å": [3.15], "film's_change": {"furthest_move": "O by 1.40 Å", "move_over_0.5_Å": "4 O and 1 Hf", "bonds_broken": "4 In–O and 1 Hf–O", "bonds_made": "1 In–O and 2 Hf–O"}, "saddle": {"its_unstable_mode_moves_most": "H", "hydrogen": [{"nearest_O_Å": 2.269, "its_metals": "In at 1.74 Å (5 O), In at 1.94 Å (5 O)", "Bader_charge_e": -0.39}], "atoms_within_3.5_Å_of_the_moving_H_xyz": "H 0.00 0.00 0.00; In -1.19 -0.08 -1.27; In -0.82 0.16 1.76; O 0.98 0.18 -2.04; O 1.69 -0.19 1.52; In 1.74 1.73 0.56; O -1.05 -1.85 1.35; O -0.17 2.15 1.53; O -2.36 1.07 0.58; O -0.62 -1.75 -2.59; In 2.67 -1.80 0.40; O 0.94 -3.10 -0.40; O -1.60 1.53 -2.57", "imaginary_wavenumber_cm⁻¹": 133}, "end": {"hydrogen_is": "H on metal", "hydrogen": [{"nearest_O_Å": 2.336, "its_metals": "In at 1.88 Å (5 O), In at 2.03 Å (6 O)", "Bader_charge_e": -0.47}]}, "end_over_the_start_eV": {"r²SCAN": 0.61, "HSE06": 0.48, "DD-PBE0": 0.47, "HISS": 0.33, "HSE06, relaxed": 0.48}, "barrier_eV": {"r²SCAN": 0.97, "HSE06": 0.83, "DD-PBE0": 0.83, "HISS": 0.73, "HSE06, relaxed": 0.82}, "barrier's_range_across_methods": {"eV": 0.23, "percent_of_their_mean": 28}, "zero-point_change_eV": 0.05, "rates": {"100 °C": {"prefactor_THz": 1.3, "log10_of_the_rate_per_second": {"r²SCAN": -0.9, "HSE06": 0.9, "DD-PBE0": 0.9, "HISS": 2.2, "HSE06, relaxed": 1.0}, "range_in_decades": 3.2, "H's_rate_over_D's": 0.8}, "250 °C": {"prefactor_THz": 2.0, "log10_of_the_rate_per_second": {"r²SCAN": 3.0, "HSE06": 4.3, "DD-PBE0": 4.3, "HISS": 5.3, "HSE06, relaxed": 4.4}, "range_in_decades": 2.3, "H's_rate_over_D's": 0.9}, "400 °C": {"prefactor_THz": 2.4, "log10_of_the_rate_per_second": {"r²SCAN": 5.2, "HSE06": 6.2, "DD-PBE0": 6.2, "HISS": 6.9, "HSE06, relaxed": 6.2}, "range_in_decades": 1.8, "H's_rate_over_D's": 0.9}}}]}], "note_on_the_runs": "A run of rough relaxations has up to four, with the time of all and the steps of the longest.", "run_times": ["rough r²SCAN relaxations of a search, in our DFT code, 23 runs (146 atoms): 100 to 1,518 s each on 4 vCPUs (AMD EPYC, Intel Xeon).", "rough r²SCAN bands, with their saddles and descents, in our DFT code, 90 runs (146 atoms): 147 to 7,474 s each on 4 vCPUs (AMD EPYC, Intel Xeon).", "r²SCAN saddle search and single point, in our DFT code, 5 runs (146 atoms): 234 to 770 s each on 8 vCPUs (AMD EPYC, Intel Xeon).", "single points in HSE06, DD-PBE0, HISS, with the search for lower states, in our DFT code, 10 runs (146 atoms): 43 to 109 s each on one H100.", "HSE06 saddle search and single point, in our DFT code, 5 runs (146 atoms): 29 to 55 s each on one H100.", "r²SCAN relaxation and single point, in our DFT code, 5 runs (146 atoms): 200 to 732 s each on 8 vCPUs (AMD EPYC, Intel Xeon).", "HSE06 relaxation and single point, in our DFT code, 5 runs (146 atoms): 23 to 39 s each on one H100.", "the whole cell's rough r²SCAN force constants, by finite differences, in our DFT code, 8 runs (146 atoms): 147 to 213 s each on one H100.", "single points in r²SCAN, HSE06, DD-PBE0, HISS, with the search for lower states, in our DFT code, 2 runs (146 atoms): 45 to 92 s each on one H100."]}